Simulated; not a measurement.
{"formula": "Zn3(PO4)2", "space_group": "C2/c", "property": "shifts of the vibrations at Γ with pressure", "method": {"name": "harmonic modes at Γ, from force constants by perturbation theory in r²SCAN, in cells with 2% less and more volume, with the shape and atoms relaxed", "program": "The DFT code, with our own scripts for the modes and their slopes", "known_error": "In our tests on 14 insulators without moments, half of 62 measured slopes, all under 10 cm⁻¹ per GPa, were met within 0.4, and nine in ten within 1.1."}, "notes": ["A Grüneisen parameter is −d ln ν/d ln V, and a slope is that times the frequency over the bulk modulus, both at zero pressure and 0 K.", "Under 50 cm⁻¹ neither a Grüneisen parameter nor a slope counts as a value, since a small error in the forces can change them much.", "In our tests, two codes' Grüneisen parameters differed by up to 0.15 for lines above 170 cm⁻¹, and mostly by up to 0.4 for those from 90 to 150, and none under 90 was compared. For a line near 90 cm⁻¹ that pressure softens fast, they were −5.9 and −4.4.", "Polar modes are taken at their transverse frequencies.", "The cell's angles change too, so the axes' changes needn't add up to the volume's.", "The remaining notes are on the crystal's structure and ground state.", "The gap in r²SCAN is typically 20 to 30% too narrow, by our tests."], "values": {"highest_mode_slope_cm-1_per_GPa": -4.6, "highest_mode_gruneisen_parameter": -0.12, "least_gruneisen_parameter_of_modes_from_50_cm-1": null, "modes": [{"frequency_cm-1": 39, "symmetry": "Bg", "allowed_in": "Raman", "gruneisen_parameter": null, "slope_cm-1_per_GPa": null, "kinetic_energy_and_motion": "Zn 58%, O 29%"}, {"frequency_cm-1": 50, "symmetry": "Au", "allowed_in": "infrared", "gruneisen_parameter": null, "slope_cm-1_per_GPa": null, "kinetic_energy_and_motion": "Zn 54%, O 31%, P 15%"}, {"frequency_cm-1": 58, "symmetry": "Bu", "allowed_in": "infrared", "gruneisen_parameter": 1.7, "slope_cm-1_per_GPa": 3.2, "kinetic_energy_and_motion": "Zn 53%, O 32%"}, {"frequency_cm-1": 70, "symmetry": "Bg", "allowed_in": "Raman", "gruneisen_parameter": -0.4, "slope_cm-1_per_GPa": -0.9, "kinetic_energy_and_motion": "Zn 62%, O 30%"}, {"frequency_cm-1": 73, "symmetry": "Ag", "allowed_in": "Raman", "gruneisen_parameter": -0.3, "slope_cm-1_per_GPa": -0.7, "kinetic_energy_and_motion": "Zn 61%, O 27%"}, {"frequency_cm-1": 86, "symmetry": "Ag", "allowed_in": "Raman", "gruneisen_parameter": 1.7, "slope_cm-1_per_GPa": 4.7, "kinetic_energy_and_motion": "Zn 60%, O 34%"}, {"frequency_cm-1": 90, "symmetry": "Au", "allowed_in": "infrared", "gruneisen_parameter": 0.0, "slope_cm-1_per_GPa": -0.1, "kinetic_energy_and_motion": "O 45%, Zn 40%, P 15%"}, {"frequency_cm-1": 99, "symmetry": "Ag", "allowed_in": "Raman", "gruneisen_parameter": 1.8, "slope_cm-1_per_GPa": 5.9, "kinetic_energy_and_motion": "Zn 50%, O 40%"}, {"frequency_cm-1": 117, "symmetry": "Bg", "allowed_in": "Raman", "gruneisen_parameter": 1.1, "slope_cm-1_per_GPa": 4.1, "kinetic_energy_and_motion": "Zn 51%, O 41%"}, {"frequency_cm-1": 124, "symmetry": "Bg", "allowed_in": "Raman", "gruneisen_parameter": null, "slope_cm-1_per_GPa": null, "kinetic_energy_and_motion": "O 78%, Zn 18%; turns PO₄ groups"}, {"frequency_cm-1": 125, "symmetry": "Bu", "allowed_in": "infrared", "gruneisen_parameter": 0.8, "slope_cm-1_per_GPa": 3.2, "kinetic_energy_and_motion": "O 64%, Zn 32%"}, {"frequency_cm-1": 129, "symmetry": "Ag", "allowed_in": "Raman", "gruneisen_parameter": null, "slope_cm-1_per_GPa": null, "kinetic_energy_and_motion": "O 83%; turns PO₄ groups"}, {"frequency_cm-1": 135, "symmetry": "Au", "allowed_in": "infrared", "gruneisen_parameter": 1.1, "slope_cm-1_per_GPa": 4.9, "kinetic_energy_and_motion": "O 68%, Zn 32%; turns PO₄ groups"}, {"frequency_cm-1": 156, "symmetry": "Bu", "allowed_in": "infrared", "gruneisen_parameter": null, "slope_cm-1_per_GPa": null, "kinetic_energy_and_motion": "O 72%, Zn 27%; turns PO₄ groups"}, {"frequency_cm-1": 159, "symmetry": "Bg", "allowed_in": "Raman", "gruneisen_parameter": 0.4, "slope_cm-1_per_GPa": 2.0, "kinetic_energy_and_motion": "Zn 43%, O 38%, P 19%"}, {"frequency_cm-1": 162, "symmetry": "Au", "allowed_in": "infrared", "gruneisen_parameter": 0.8, "slope_cm-1_per_GPa": 4.2, "kinetic_energy_and_motion": "O 52%, Zn 45%"}, {"frequency_cm-1": 163, "symmetry": "Ag", "allowed_in": "Raman", "gruneisen_parameter": 0.2, "slope_cm-1_per_GPa": 0.9, "kinetic_energy_and_motion": "Zn 43%, O 39%, P 18%"}, {"frequency_cm-1": 178, "symmetry": "Bu", "allowed_in": "infrared", "gruneisen_parameter": 0.47, "slope_cm-1_per_GPa": 2.8, "kinetic_energy_and_motion": "Zn 66%, O 25%"}, {"frequency_cm-1": 179, "symmetry": "Ag", "allowed_in": "Raman", "gruneisen_parameter": -0.07, "slope_cm-1_per_GPa": -0.4, "kinetic_energy_and_motion": "Zn 51%, O 39%"}, {"frequency_cm-1": 180, "symmetry": "Au", "allowed_in": "infrared", "gruneisen_parameter": 0.05, "slope_cm-1_per_GPa": 0.3, "kinetic_energy_and_motion": "Zn 52%, O 41%"}, {"frequency_cm-1": 185, "symmetry": "Bg", "allowed_in": "Raman", "gruneisen_parameter": 1.04, "slope_cm-1_per_GPa": 6.3, "kinetic_energy_and_motion": "Zn 79%, O 18%"}, {"frequency_cm-1": 192, "symmetry": "Bg", "allowed_in": "Raman", "gruneisen_parameter": 0.69, "slope_cm-1_per_GPa": 4.4, "kinetic_energy_and_motion": "O 52%, Zn 40%"}, {"frequency_cm-1": 205, "symmetry": "Bu", "allowed_in": "infrared", "gruneisen_parameter": 0.75, "slope_cm-1_per_GPa": 5.0, "kinetic_energy_and_motion": "Zn 47%, O 46%"}, {"frequency_cm-1": 212, "symmetry": "Bu", "allowed_in": "infrared", "gruneisen_parameter": 0.1, "slope_cm-1_per_GPa": 0.7, "kinetic_energy_and_motion": "Zn 84%, O 16%"}, {"frequency_cm-1": 231, "symmetry": "Au", "allowed_in": "infrared", "gruneisen_parameter": 0.7, "slope_cm-1_per_GPa": 5.3, "kinetic_energy_and_motion": "O 52%, Zn 42%"}, {"frequency_cm-1": 232, "symmetry": "Ag", "allowed_in": "Raman", "gruneisen_parameter": 0.23, "slope_cm-1_per_GPa": 1.7, "kinetic_energy_and_motion": "O 74%, Zn 17%"}, {"frequency_cm-1": 235, "symmetry": "Bg", "allowed_in": "Raman", "gruneisen_parameter": 0.09, "slope_cm-1_per_GPa": 0.7, "kinetic_energy_and_motion": "O 66%, Zn 25%"}, {"frequency_cm-1": 245, "symmetry": "Bu", "allowed_in": "infrared", "gruneisen_parameter": -0.34, "slope_cm-1_per_GPa": -2.8, "kinetic_energy_and_motion": "O 77%, Zn 18%"}, {"frequency_cm-1": 253, "symmetry": "Ag", "allowed_in": "Raman", "gruneisen_parameter": 0.15, "slope_cm-1_per_GPa": 1.2, "kinetic_energy_and_motion": "Zn 54%, O 38%"}, {"frequency_cm-1": 259, "symmetry": "Au", "allowed_in": "infrared", "gruneisen_parameter": -0.19, "slope_cm-1_per_GPa": -1.6, "kinetic_energy_and_motion": "O 60%, Zn 30%"}, {"frequency_cm-1": 262, "symmetry": "Bg", "allowed_in": "Raman", "gruneisen_parameter": 0.14, "slope_cm-1_per_GPa": 1.2, "kinetic_energy_and_motion": "Zn 54%, O 37%"}, {"frequency_cm-1": 320, "symmetry": "Ag", "allowed_in": "Raman", "gruneisen_parameter": 0.85, "slope_cm-1_per_GPa": 9.0, "kinetic_energy_and_motion": "O 65%, Zn 24%"}, {"frequency_cm-1": 321, "symmetry": "Au", "allowed_in": "infrared", "gruneisen_parameter": 1.08, "slope_cm-1_per_GPa": 11.5, "kinetic_energy_and_motion": "O 62%, Zn 25%"}, {"frequency_cm-1": 325, "symmetry": "Bu", "allowed_in": "infrared", "gruneisen_parameter": 1.39, "slope_cm-1_per_GPa": 14.9, "kinetic_energy_and_motion": "O 58%, Zn 31%"}, {"frequency_cm-1": 325, "symmetry": "Bg", "allowed_in": "Raman", "gruneisen_parameter": 1.2, "slope_cm-1_per_GPa": 12.9, "kinetic_energy_and_motion": "O 60%, Zn 29%"}, {"frequency_cm-1": 422, "symmetry": "Ag", "allowed_in": "Raman", "gruneisen_parameter": -0.02, "slope_cm-1_per_GPa": -0.3, "kinetic_energy_and_motion": "O 83%; bends PO₄ groups"}, {"frequency_cm-1": 428, "symmetry": "Bg", "allowed_in": "Raman", "gruneisen_parameter": 0.38, "slope_cm-1_per_GPa": 5.3, "kinetic_energy_and_motion": "O 80%; bends PO₄ groups"}, {"frequency_cm-1": 431, "symmetry": "Au", "allowed_in": "infrared", "gruneisen_parameter": 0.0, "slope_cm-1_per_GPa": 0.0, "kinetic_energy_and_motion": "O 85%; bends PO₄ groups"}, {"frequency_cm-1": 434, "symmetry": "Bu", "allowed_in": "infrared", "gruneisen_parameter": 0.56, "slope_cm-1_per_GPa": 8.1, "kinetic_energy_and_motion": "O 80%; stretches Zn–O"}, {"frequency_cm-1": 452, "symmetry": "Bu", "allowed_in": "infrared", "gruneisen_parameter": 0.56, "slope_cm-1_per_GPa": 8.4, "kinetic_energy_and_motion": "O 79%; stretches Zn–O"}, {"frequency_cm-1": 455, "symmetry": "Ag", "allowed_in": "Raman", "gruneisen_parameter": 0.89, "slope_cm-1_per_GPa": 13.4, "kinetic_energy_and_motion": "O 86%; turns PO₄ groups"}, {"frequency_cm-1": 455, "symmetry": "Au", "allowed_in": "infrared", "gruneisen_parameter": 0.73, "slope_cm-1_per_GPa": 11.0, "kinetic_energy_and_motion": "O 79%; turns PO₄ groups"}, {"frequency_cm-1": 462, "symmetry": "Bg", "allowed_in": "Raman", "gruneisen_parameter": 0.71, "slope_cm-1_per_GPa": 10.9, "kinetic_energy_and_motion": "O 74%, Zn 18%; stretches Zn–O"}, {"frequency_cm-1": 504, "symmetry": "Bg", "allowed_in": "Raman", "gruneisen_parameter": 0.08, "slope_cm-1_per_GPa": 1.3, "kinetic_energy_and_motion": "O 93%; bends PO₄ groups"}, {"frequency_cm-1": 506, "symmetry": "Ag", "allowed_in": "Raman", "gruneisen_parameter": 0.04, "slope_cm-1_per_GPa": 0.7, "kinetic_energy_and_motion": "O 90%; bends PO₄ groups"}, {"frequency_cm-1": 515, "symmetry": "Bu", "allowed_in": "infrared", "gruneisen_parameter": -0.01, "slope_cm-1_per_GPa": -0.2, "kinetic_energy_and_motion": "O 76%, P 23%; bends PO₄ groups"}, {"frequency_cm-1": 518, "symmetry": "Au", "allowed_in": "infrared", "gruneisen_parameter": 0.08, "slope_cm-1_per_GPa": 1.4, "kinetic_energy_and_motion": "O 77%, P 22%; bends PO₄ groups"}, {"frequency_cm-1": 544, "symmetry": "Bg", "allowed_in": "Raman", "gruneisen_parameter": 0.0, "slope_cm-1_per_GPa": 0.1, "kinetic_energy_and_motion": "O 70%, P 27%; bends PO₄ groups"}, {"frequency_cm-1": 544, "symmetry": "Ag", "allowed_in": "Raman", "gruneisen_parameter": 0.01, "slope_cm-1_per_GPa": 0.2, "kinetic_energy_and_motion": "O 70%, P 28%; bends PO₄ groups"}, {"frequency_cm-1": 544, "symmetry": "Bu", "allowed_in": "infrared", "gruneisen_parameter": 0.21, "slope_cm-1_per_GPa": 3.7, "kinetic_energy_and_motion": "O 80%, P 17%; bends PO₄ groups"}, {"frequency_cm-1": 546, "symmetry": "Au", "allowed_in": "infrared", "gruneisen_parameter": 0.1, "slope_cm-1_per_GPa": 1.9, "kinetic_energy_and_motion": "O 79%, P 19%; bends PO₄ groups"}, {"frequency_cm-1": 584, "symmetry": "Bu", "allowed_in": "infrared", "gruneisen_parameter": 0.48, "slope_cm-1_per_GPa": 9.2, "kinetic_energy_and_motion": "O 74%, P 22%; bends PO₄ groups"}, {"frequency_cm-1": 584, "symmetry": "Ag", "allowed_in": "Raman", "gruneisen_parameter": 0.46, "slope_cm-1_per_GPa": 8.9, "kinetic_energy_and_motion": "O 65%, P 30%; bends PO₄ groups"}, {"frequency_cm-1": 585, "symmetry": "Bg", "allowed_in": "Raman", "gruneisen_parameter": 0.47, "slope_cm-1_per_GPa": 9.0, "kinetic_energy_and_motion": "O 65%, P 30%; bends PO₄ groups"}, {"frequency_cm-1": 586, "symmetry": "Au", "allowed_in": "infrared", "gruneisen_parameter": 0.48, "slope_cm-1_per_GPa": 9.3, "kinetic_energy_and_motion": "O 76%, P 20%; bends PO₄ groups"}, {"frequency_cm-1": 653, "symmetry": "Bu", "allowed_in": "infrared", "gruneisen_parameter": 0.12, "slope_cm-1_per_GPa": 2.6, "kinetic_energy_and_motion": "O 77%, P 20%; bends PO₄ groups"}, {"frequency_cm-1": 670, "symmetry": "Au", "allowed_in": "infrared", "gruneisen_parameter": 0.05, "slope_cm-1_per_GPa": 1.1, "kinetic_energy_and_motion": "O 83%; bends PO₄ groups"}, {"frequency_cm-1": 671, "symmetry": "Ag", "allowed_in": "Raman", "gruneisen_parameter": 0.08, "slope_cm-1_per_GPa": 1.7, "kinetic_energy_and_motion": "O 84%; bends PO₄ groups"}, {"frequency_cm-1": 676, "symmetry": "Bg", "allowed_in": "Raman", "gruneisen_parameter": 0.18, "slope_cm-1_per_GPa": 3.9, "kinetic_energy_and_motion": "O 83%; bends PO₄ groups"}, {"frequency_cm-1": 944, "symmetry": "Bu", "allowed_in": "infrared", "gruneisen_parameter": 0.4, "slope_cm-1_per_GPa": 12.5, "kinetic_energy_and_motion": "O 62%, P 38%; stretches P–O antisymmetrically"}, {"frequency_cm-1": 947, "symmetry": "Bg", "allowed_in": "Raman", "gruneisen_parameter": 0.45, "slope_cm-1_per_GPa": 14.0, "kinetic_energy_and_motion": "O 73%, P 26%; stretches P–O"}, {"frequency_cm-1": 949, "symmetry": "Bu", "allowed_in": "infrared", "gruneisen_parameter": 0.33, "slope_cm-1_per_GPa": 10.3, "kinetic_energy_and_motion": "O 85%, P 15%; stretches P–O"}, {"frequency_cm-1": 955, "symmetry": "Au", "allowed_in": "infrared", "gruneisen_parameter": 0.34, "slope_cm-1_per_GPa": 10.6, "kinetic_energy_and_motion": "O 84%, P 16%; stretches P–O"}, {"frequency_cm-1": 955, "symmetry": "Ag", "allowed_in": "Raman", "gruneisen_parameter": 0.41, "slope_cm-1_per_GPa": 13.0, "kinetic_energy_and_motion": "O 75%, P 25%; stretches P–O"}, {"frequency_cm-1": 974, "symmetry": "Au", "allowed_in": "infrared", "gruneisen_parameter": 0.28, "slope_cm-1_per_GPa": 8.9, "kinetic_energy_and_motion": "O 65%, P 35%; stretches P–O antisymmetrically"}, {"frequency_cm-1": 998, "symmetry": "Bg", "allowed_in": "Raman", "gruneisen_parameter": 0.17, "slope_cm-1_per_GPa": 5.6, "kinetic_energy_and_motion": "O 83%, P 17%; stretches P–O"}, {"frequency_cm-1": 998, "symmetry": "Ag", "allowed_in": "Raman", "gruneisen_parameter": 0.17, "slope_cm-1_per_GPa": 5.7, "kinetic_energy_and_motion": "O 81%, P 19%; stretches P–O"}, {"frequency_cm-1": 1039, "symmetry": "Bu", "allowed_in": "infrared", "gruneisen_parameter": -0.05, "slope_cm-1_per_GPa": -1.9, "kinetic_energy_and_motion": "O 73%, P 27%; stretches P–O"}, {"frequency_cm-1": 1043, "symmetry": "Au", "allowed_in": "infrared", "gruneisen_parameter": -0.03, "slope_cm-1_per_GPa": -1.0, "kinetic_energy_and_motion": "O 70%, P 29%; stretches P–O antisymmetrically"}, {"frequency_cm-1": 1044, "symmetry": "Ag", "allowed_in": "Raman", "gruneisen_parameter": 0.01, "slope_cm-1_per_GPa": 0.2, "kinetic_energy_and_motion": "O 68%, P 32%; stretches P–O antisymmetrically"}, {"frequency_cm-1": 1044, "symmetry": "Bg", "allowed_in": "Raman", "gruneisen_parameter": 0.03, "slope_cm-1_per_GPa": 1.1, "kinetic_energy_and_motion": "O 69%, P 31%; stretches P–O antisymmetrically"}, {"frequency_cm-1": 1112, "symmetry": "Bu", "allowed_in": "infrared", "gruneisen_parameter": -0.16, "slope_cm-1_per_GPa": -5.8, "kinetic_energy_and_motion": "O 60%, P 40%; stretches P–O antisymmetrically"}, {"frequency_cm-1": 1156, "symmetry": "Ag", "allowed_in": "Raman", "gruneisen_parameter": -0.28, "slope_cm-1_per_GPa": -10.7, "kinetic_energy_and_motion": "O 58%, P 42%; stretches P–O antisymmetrically"}, {"frequency_cm-1": 1157, "symmetry": "Au", "allowed_in": "infrared", "gruneisen_parameter": -0.27, "slope_cm-1_per_GPa": -10.4, "kinetic_energy_and_motion": "O 58%, P 42%; stretches P–O antisymmetrically"}, {"frequency_cm-1": 1176, "symmetry": "Bg", "allowed_in": "Raman", "gruneisen_parameter": -0.12, "slope_cm-1_per_GPa": -4.6, "kinetic_energy_and_motion": "O 58%, P 41%; stretches P–O antisymmetrically"}], "bulk_modulus_GPa": 30, "percent_change_of_axes_for_1_percent_of_volume": {"a": 0.17, "b": -0.08, "c": 0.84}}, "structure": {"cell": {"a": 8.192, "b": 5.647, "c": 14.971, "beta": 105.07}, "sites": [["Zn", "4e", 0, 0.2479, 0.25], ["Zn", "8f", 0.2323, 0.4456, 0.9323], ["P", "8f", 0.1597, 0.4296, 0.6286], ["O", "8f", 0.0074, 0.4702, 0.3542], ["O", "8f", 0.1191, 0.1942, 0.5779], ["O", "8f", 0.209, 0.0813, 0.2789], ["O", "8f", 0.2173, 0.3931, 0.0629]], "relaxed_in": "r²SCAN", "starting_structure": "a measured one from the Crystallography Open Database"}, "ground_state": {"method": "r²SCAN", "program": "dft", "energy_above_hull_meV_per_atom": 0, "magnetic_order": "none"}, "notes_on_the_results": {"notes": ["The lines at 124, 129 and 156 cm⁻¹ move too unevenly on the two sides to have a single slope. Squeezing and stretching give Grüneisen parameters of 1.66 and −0.43 at 124 cm⁻¹; 1.96 and −0.05 at 129 cm⁻¹; 1.69 and 0.44 at 156 cm⁻¹. Any other figure for such a line is the mean of the two sides', and counts as no value.", "A separate calculation of its harmonic spectrum, by frozen waves, found no imaginary mode at its own wavevectors."]}, "run_times": {"this_property": ["r²SCAN relaxation in a fixed cell, 9 runs (26 atoms, 120 k-points): from 13 s (1 step) to 31 s (6 steps) on 16 vCPUs (AMD EPYC), summing to 3.6 min.", "r²SCAN DFPT Γ-point phonons with their ground state, 3 runs (26 atoms, 32 k-points): 31 to 47 s each on 16 vCPUs (AMD EPYC), summing to 2.1 min.", "Together these used 91 vCPU-minutes."]}}